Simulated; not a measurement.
{"formula": "ZnNbF6", "space_group": "P312", "property": "a calculation that gave no result", "of": {"calculation": "the phonons' Boltzmann equation", "settings": {"functional": "r2SCAN", "temperature": 300, "grain": 100}}, "method": {"name": "the phonons' Boltzmann equation, for the crystal as relaxed in r²SCAN", "program": "dft"}, "notes": ["The remaining notes are on the crystal's structure and ground state.", "r²SCAN can choose the wrong magnetic order, or give one to a crystal that really has none."], "caution": "Some of these results are doubtful; see the notes after them.", "structure": {"cell": {"a": 4.984, "c": 4.822}, "sites": [["Zn", "1a", 0, 0, 0], ["Nb", "1d", "1/3", "2/3", 0.5], ["F", "6l", 0.027, 0.3389, 0.2513]], "relaxed_in": "r²SCAN", "starting_structure": "a calculated one from the Alexandria database"}, "ground_state": {"method": "r²SCAN", "program": "dft", "energy_above_hull_meV_per_atom": 29, "magnetic_order": "antiferromagnetic", "kind_of_order_is_decided_in_this_method": false}, "notes_on_the_results": {"notes": ["The conductivity isn't settled, since the fitted force constants miss the harmonic forces by 23.3%, where the limit is 15%. That is a failure of the fit, which in a magnet or a metal can come of the electrons changing their state as the atoms move.", "The remaining notes are on the crystal's structure and ground state.", "The magnetic order is undecided, since the lowest states are too close to rank with confidence.", "The gap depends on the order: in r²SCAN and on the same k-points, another state, with a net moment of 1.0 μB per formula unit, has a gap that is 0.17 eV narrower.", "In its magnetic order, a distortion strains the crystal by up to 3.0% and shifts atoms by up to 0.07 Å, which is averaged out in the structure that is given.", "Without a U, the gap in r²SCAN of a compound with moments on an open d shell can be several times too narrow."]}, "run_times": {"this_calculation": ["Drawing of randomly displaced supercells: 3 s on 4 vCPUs (AMD EPYC).", "r²SCAN single point, 48 runs (spin-polarised): from 97 s (96 atoms, 4 k-points) to 23 min (160 atoms, 12 k-points) on 16 vCPUs, summing to 4.5 h.", "PBEsol+U single point, 3 runs (32 atoms, spin-polarised): from 13 s (36 k-points) to 63 s (100 k-points) on 16 vCPUs (Intel Xeon), summing to 1.7 min.", "PBEsol+U search for the lowest filling of the orbitals (32 atoms, 9 k-points, spin-polarised, light settings): 4.1 min on 4 vCPUs (Intel Xeon).", "PBEsol+U relaxation (32 atoms, 36 k-points, spin-polarised, 8 steps): 35 s on 16 vCPUs (Intel Xeon).", "PBEsol+U single point with band energies, 2 runs (32 atoms, 100 k-points, spin-polarised): 41 s (bands at 16 k-points) and 83 s (bands at 43 k-points) on 16 vCPUs (Intel Xeon).", "PBEsol+U DFPT permittivity and Born charges with their ground state (32 atoms, 45 k-points, further k-points of its own for the field's response, spin-polarised): 2.2 min on 16 vCPUs (Intel Xeon).", "phono3py, harmonic phonons, after a fit of force constants to given forces (8 atoms, 1,331 q-points): 41 s on 16 vCPUs (AMD EPYC).", "Together these used 74 vCPU-hours."]}}